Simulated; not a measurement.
{"formula": "Sc2TiAl3", "space_group": "P6_3/mmc", "property": "magnetic ground state among collinear orders", "method": {"name": "r²SCAN", "program": "dft", "known_error": "On metals with no moment on V to Ni or in an f shell in our tests, it told rightly whether a magnet has a net moment or is an antiferromagnet in 4 of 7, gave moments to 7 of 18 that have no magnetic order, and made weak magnets' moments several times too large. Its competing phases and elements may have used any of our builds. Put on one zero, their energies agreed within 0.13 meV per atom in nine of ten, but about one magnetic run in fifty ended in another state."}, "notes": ["The moments are spins alone, and a site's is that within a sphere whose radius is about 0.4 of its atom's shortest bond."], "caution": "Some of these results are doubtful; see the notes after them.", "structure": {"cell": {"a": 5.494, "c": 8.653}, "sites": [["Sc", "4f", "1/3", "2/3", 0.051], ["Ti", "2a", 0, 0, 0], ["Al", "6h", 0.8289, 0.6578, 0.25]], "relaxed_in": "r²SCAN", "starting_structure": "a calculated one from the Alexandria database"}, "values": {"magnetic_order": "antiferromagnetic", "kind_of_order_is_decided_in_this_method": true, "net_moment_μB_per_formula_unit": 0.0, "site_moments_μB": {"Sc": [0.03, -0.03], "Ti": [0.47, -0.47]}, "list_of_orders": [{"order": "the ground state's order (spins opposed in none of the Ti–Ti pairs at 4.32 Å and 2/3 at 5.50 Å)", "energy_meV_per_magnetic_atom": -5.7}, {"order": "parallel spins on Ti with the smaller Ti opposed (0.2 μB on only half of the Ti)", "energy_meV_per_magnetic_atom": -0.3}, {"order": "parallel spins (0.2 μB on Ti)", "energy_meV_per_magnetic_atom": 0}, {"order": "no moments", "energy_meV_per_magnetic_atom": 2.5}]}, "ground_state": {"method": "r²SCAN", "program": "dft", "energy_above_hull_meV_per_atom": 42}, "notes_on_the_results": {"notes": ["By their coarse meshes of k-points, the list's energies can be several meV off.", "Spins are parallel out to 4.33 Å, and opposed in 2/3 of the Ti–Ti pairs at 5.49 Å and in 2/3 at 6.99 Å. The spins form alternating (100) layers, 4.8 Å apart. DFT often gives a metal weak moments that the real one lacks, so this one's may not be real.", "This is the lowest state found from seven collinear starts. The list's distances and energies, per Ti, are from rougher runs with fewer k-points, on the structure relaxed from parallel spins. With the two compared states relaxed and with the full k-points, this state lies 5.0 meV per Ti below the state that is the list's zero."]}}